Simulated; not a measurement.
{"formula": "Na2Ti9O19", "space_group": "C2/m", "property": "relaxed structure and formation energy", "method": {"name": "r²SCAN", "program": "dft", "known_error": "On oxides and halides in our tests, it missed measured formation enthalpies by 0.07 eV per atom and volumes by 1% on average. Its competing phases and elements may have used any of our builds. Put on one zero, their energies agreed within 0.13 meV per atom in nine of ten, but about one magnetic run in fifty ended in another state."}, "notes": ["A learned potential took the relaxation's first steps, and DFT finished it. No distortion of lower symmetry was looked for, except any that an order of spins or orbitals brings, so the crystal may be unstable against one.", "The hull is built from a list of measured and predicted phases of these elements, in the same method. Most of those were relaxed by a learned potential and then loosely by DFT, which in a few left the potential's cell as it was.", "In our tests the cohesive energies of 22 transition metals missed by 0.4 eV per atom on average, and a compound carries its elements' errors in proportion.", "A label such as Ti1 counts that element's sites, in the structure's order.", "The formation energy is relative to bcc Na, ω-Ti (lower in r²SCAN than its usual form) and O₂ molecules.", "The gap in r²SCAN is typically 20 to 30% too narrow, by our tests."], "values": {"formation_energy_eV_per_atom": -3.187, "energy_above_hull_meV_per_atom": 21, "cohesive_energy_eV_per_atom": 6.46, "band_gap_eV": 2.7, "gap_is_direct": false, "least_direct_gap_eV": 3.01, "density_g_per_cm3": 3.72, "volume_Å3_per_atom": 11.61, "magnetic_order": "none", "dimensions_of_bonding": 3, "is_polar": false, "nearest_neighbours_Å": {"Ti–O": 1.76, "Na–O": 2.21}, "neighbours": {"Na": "7 O at 2.21 to 2.72 Å and 2 Na at 2.73 Å [1 more O at 3.10 Å]", "Ti1, Ti2 and Ti3": "6 O at 1.81 to 2.12 Å [TiO₆ octahedron, uneven bonds, angles 76 to 109°]", "Ti4 and Ti5": "6 O (5 at 1.76 to 2.00 and 1 at 2.36 Å) [TiO₆ octahedron, uneven bonds, angles 75 to 103°]", "O1": "2 Ti at 1.89 Å (180° apart) and 2 Na at 2.28 Å", "O2, O3 and O9": "3 Ti at 1.86 to 2.12 Å", "O4": "2 Ti at 1.81 and 1.98 Å (145° apart) and 2 Na at 2.21 Å", "O5": "2 Ti at 1.76 and 1.85 Å (168° apart)", "O6": "2 Ti at 1.78 and 2.05 Å (137° apart) and 3 Na (1 at 2.41 and 2 at 2.72 Å)", "O7 and O8": "4 Ti at 1.96 to 2.36 Å", "O10": "3 Ti (2 at 1.95 and 1 at 2.00 Å) and 1 Na at 2.56 Å"}, "shortest_distances_of_other_pairs_Å": {"Na–Ti": 2.96, "Ti–Ti": 3.1}, "lowest_mixture_of_other_formulas": [{"formula": "Na2Ti6O13", "space_group": "C2/m", "share_of_atoms": 0.7, "formation_energy_eV_per_atom": -3.157, "structure_is_from": "the Materials Project"}, {"formula": "TiO2", "space_group": "I4_1/amd", "share_of_atoms": 0.3, "formation_energy_eV_per_atom": -3.326, "structure_is_from": "the Materials Project"}], "energy_above_that_mixture_meV_per_atom": 21}, "structure": {"cell": {"a": 12.16, "b": 3.775, "c": 15.644, "beta": 103.99}, "sites": [["Na", "4i", 0.3287, 0, 0.0356], ["Ti", "2a", 0, 0, 0], ["Ti", "4i", 0.0812, 0, 0.7925], ["Ti", "4i", 0.1094, 0, 0.3801], ["Ti", "4i", 0.1879, 0, 0.6169], ["Ti", "4i", 0.2124, 0, 0.2021], ["O", "2b", 0, 0.5, 0], ["O", "4i", 0.0483, 0, 0.6529], ["O", "4i", 0.0773, 0, 0.2421], ["O", "4i", 0.0888, 0, 0.9096], ["O", "4i", 0.1342, 0, 0.5018], ["O", "4i", 0.1565, 0, 0.0859], ["O", "4i", 0.2472, 0, 0.7724], ["O", "4i", 0.2739, 0, 0.357], ["O", "4i", 0.354, 0, 0.6215], ["O", "4i", 0.3777, 0, 0.2042]], "relaxed_in": "r²SCAN", "before_relaxation": {"source": "a calculated one from the Alexandria database", "space_group": "C2/m", "cell": {"a": 12.276, "b": 3.809, "c": 15.827, "beta": 103.93}, "sites": [["Na", "4i", 0.33, 0, 0.0389], ["Ti", "2a", 0, 0, 0], ["Ti", "4i", 0.0808, 0, 0.7917], ["Ti", "4i", 0.1098, 0, 0.3803], ["Ti", "4i", 0.1874, 0, 0.6165], ["Ti", "4i", 0.2122, 0, 0.2021], ["O", "2b", 0, 0.5, 0], ["O", "4i", 0.0479, 0, 0.6524], ["O", "4i", 0.0776, 0, 0.2425], ["O", "4i", 0.0865, 0, 0.9084], ["O", "4i", 0.1338, 0, 0.5017], ["O", "4i", 0.156, 0, 0.0863], ["O", "4i", 0.247, 0, 0.7727], ["O", "4i", 0.2743, 0, 0.3577], ["O", "4i", 0.3536, 0, 0.6209], ["O", "4i", 0.3777, 0, 0.2046]]}}, "notes_on_the_results": {"notes": ["Through its 7 O, Na shares faces with 2 Ti, edges with 4 Na and 3 Ti, and corners with 1 Na and 3 Ti. Through its 6 O, each Ti shares faces with 0 to 4 Na, edges with 0 to 2 Na and 0 to 5 Ti, and corners with 0 to 2 Na and 4 to 6 Ti (Ti–O–Ti 137 to 180°).", "The TiO₂ in the mixture lies 14 meV per atom below its usual form, which is in space group P4_2/mnm (COD 9001681).", "Learned potentials relaxed some other structures of this formula and put them higher, and DFT didn't calculate them. The nearest is in space group Cm, and is estimated to lie about 60 meV per atom higher.", "The relaxed crystal is itself among the listed phases, one from the Materials Project, and the Materials Project or the COD lists a sample in its space group.", "No moments survive from a start with parallel spins.", "The band gap is indirect, from a point near k = (0, 0.5, 0) to the zone-boundary point k = (0, 0, 0.5). The least direct gap lies at a point near k = (0, 0.53, 0). Here k is in the reciprocal axes of the conventional cell."]}, "run_times": {"relaxation_and_ground_state": ["The learned potential PET-MAD, first guess at the structure, which DFT may not use (30 atoms): 10 s on 4 vCPUs (AMD EPYC).", "r²SCAN single point, 2 runs (30 atoms): 10 s (36 k-points, spin-polarised) and 28 s (120 k-points) on 16 vCPUs (Intel Xeon).", "r²SCAN relaxation (30 atoms, 36 k-points, 6 steps): 19 s on 16 vCPUs (Intel Xeon).", "r²SCAN single point with band energies, 2 runs (30 atoms, 36 k-points): 14 s (bands at 15 k-points) and 25 s (bands at 67 k-points) on 16 vCPUs (Intel Xeon).", "Together these used 26 vCPU-minutes."]}}